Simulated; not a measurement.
{"formula": "La3SbP2", "space_group": "Immm", "property": "relaxed structure and formation energy", "method": {"name": "r²SCAN+rVV10", "program": "dft"}, "notes": ["A learned potential took the relaxation's first steps, and DFT finished it. No distortion of lower symmetry was looked for, except any that an order of spins or orbitals brings, so the crystal may be unstable against one.", "The values with spin–orbit coupling rest on a further run, with no atom moved. All the others leave it out.", "The hull is built from a list of measured and predicted phases of these elements, in the same method. Most of those were relaxed by a learned potential and then loosely by DFT, which in a few left the potential's cell as it was.", "The states at the Fermi level are averaged over about 0.1 eV.", "A label such as La1 counts that element's sites, in the structure's order.", "Our list of phases has no other structure of this formula, so none was compared."], "values": {"formation_energy_eV_per_atom": -1.674, "energy_above_hull_meV_per_atom": 45, "cohesive_energy_eV_per_atom": 5.44, "band_gap_eV": 0.0, "states_at_fermi_level_per_eV_per_atom": 0.06, "unenhanced_sommerfeld_coefficient_mJ_per_K2_per_mol_of_atoms": 0.13, "density_g_per_cm3": 5.54, "volume_Å3_per_atom": 30.0, "magnetic_order": "none", "formation_energy_with_spin_orbit_eV_per_atom": -1.678, "band_gap_with_spin_orbit_eV": 0.0, "states_at_fermi_level_with_spin_orbit_per_eV_per_atom": 0.07, "dimensions_of_bonding": 3, "is_polar": false, "nearest_neighbours_Å": {"La–P": 3.0, "La–Sb": 3.12}, "neighbours": {"La1": "4 P at 3.08 Å and 2 Sb at 3.12 Å", "La2": "4 P (2 at 3.00 and 2 at 3.13 Å) and 2 Sb at 3.22 Å [LaP₄, with angles of 92, 93 and 173°]", "Sb": "6 La (2 at 3.12 and 4 at 3.22 Å) [octahedron, angles 85 to 95°]", "P": "6 La (2 at 3.00, 2 at 3.08 and 2 at 3.13 Å) [PLa₆ octahedron]"}, "lowest_mixture_of_other_formulas": [{"formula": "LaP", "space_group": "Fm-3m", "share_of_atoms": 0.667, "formation_energy_eV_per_atom": -1.819, "structure_is_from": "the Materials Project"}, {"formula": "LaSb", "space_group": "Fm-3m", "share_of_atoms": 0.333, "formation_energy_eV_per_atom": -1.52, "structure_is_from": "the Materials Project"}], "energy_above_that_mixture_meV_per_atom": 45}, "structure": {"cell": {"a": 4.365, "b": 6.247, "c": 13.204}, "sites": [["La", "2a", 0, 0, 0], ["La", "4i", 0, 0, 0.3205], ["Sb", "2d", 0.5, 0, 0.5], ["P", "4j", 0.5, 0, 0.1648]], "relaxed_in": "r²SCAN+rVV10", "before_relaxation": {"source": "a calculated one from the Alexandria database", "space_group": "Immm", "cell": {"a": 4.364, "b": 6.251, "c": 13.216}, "sites": [["La", "2a", 0, 0, 0], ["La", "4i", 0, 0, 0.3197], ["Sb", "2d", 0.5, 0, 0.5], ["P", "4j", 0.5, 0, 0.1647]]}}, "notes_on_the_results": {"notes": ["Through its 4 P, La1 shares edges with 4 La, and corners with 12 La (La–P–La 92 to 178°). Through its 4 P, La2 shares edges with 5 La, and corners with 10 La (La–P–La 92 to 178°). That count leaves out Sb.", "The formation energy is relative to double hcp La, rhombohedral Sb and black P (measured enthalpies usually start from red P or else from white P, which lies higher).", "No lower state came from starting with parallel spins.", "It has no gap, as the valence and conduction bands overlap, by at least 0.24 eV.", "With spin–orbit coupling it has no gap, as the valence and conduction bands overlap by at least 0.31 eV. Without it there is none, as they overlap by at least 0.24 eV. The two overlaps come from different k-points, so a change in them needn't all be the coupling's."], "on_the_method": {"known_error": "On compounds with a large volume per atom in our tests, it missed measured formation enthalpies by 0.06 eV per atom and volumes by 1.7% on average. Its competing phases and elements may have used any of our builds. Put on one zero, their energies agreed within 0.13 meV per atom in nine of ten, but about one magnetic run in fifty ended in another state."}}, "run_times": {"relaxation_and_ground_state": ["The learned potential PET-MAD, first guess at the structure, which DFT may not use (6 atoms): 15 s on 4 vCPUs (AMD EPYC).", "r²SCAN+rVV10 single point, 5 runs (6 atoms): from 6 s (200 k-points, light settings) to 16 s (480 k-points) on 4 vCPUs (AMD EPYC), summing to 58 s.", "r²SCAN+rVV10 relaxation (6 atoms, 192 k-points, 4 steps): 9 s on 16 vCPUs (AMD EPYC).", "r²SCAN+rVV10 single point with band energies, 2 runs (6 atoms, 243 k-points): 10 s (bands at 220 k-points) and 10 s (bands at 645 k-points) on 16 vCPUs (AMD EPYC).", "r²SCAN+rVV10 single point with band energies (6 atoms, 243 k-points, bands at 23 k-points): 14 s on 4 vCPUs (AMD EPYC).", "r²SCAN+rVV10 single point with density of states (6 atoms, 135 k-points, 1,080-point k-mesh for the density of states): 9 s on 16 vCPUs (AMD EPYC).", "r²SCAN+rVV10+SOC single point with density of states (6 atoms, 135 k-points, 1,080-point k-mesh for the density of states): 26 s on 16 vCPUs (AMD EPYC).", "r²SCAN+rVV10+SOC single point with band energies (6 atoms, 135 k-points, bands at 10 k-points): 9 s on 16 vCPUs (AMD EPYC).", "Together these used 25 vCPU-minutes."]}}